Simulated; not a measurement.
{"material": "amorphous SiO₂/largely crystalline HfO₂ with an oxide layer of 75% Ti and 25% Tb", "family": "dipole layers between amorphous silica and largely crystalline hafnia", "design": {"dopant": "Tb", "codopant": "Ti", "share": 75}, "added_cations_1e14_per_cm2": {"Tb": 1.81, "Ti": 5.44}, "method": "Learned potentials made this structure. NEP89 quenched the two films, and PET-MAD relaxed them, and then, with every mass set to 25 u, melted the middle of the stack at 5000 K, held it at 3200 K for 4.5 ps, cooled it to 1400 K in 9 ps and then to 100 K, and relaxed it. r²SCAN in our DFT code at 500 eV (PAW, Γ point, dipole correction) then relaxed it for up to 12 steps, towards 0.12 eV/Å. Atoms tagged 0 stayed where the potentials put them, and those tagged 2 moved as one body. The undoped stacks' and crystalline oxides' values were calculated beforehand in our DFT code, with the same PAW files. A threshold shift is the vacuum step of a blank, which is the same stack with a layer of HfO₂, less this stack's. The learned potential is poor for open 4f shells, so it melted Y in place of Tb, and only the DFT relaxation tells the two apart. There Tb is trivalent, with its 4f electrons held in the core, so their levels are left out of the gap.", "check_against_measurements": "This method missed its check: for six elements, differences between mean shifts were 0.32 V off, where 0.25 was allowed and predicting no change gives 0.44. That supports a large change's direction, and not its size. The other quantities are unchecked. No measured shift was compared for Tb. Measured with Ti alone, in other stacks: about +0.25 V for 1 nm of its oxide (Maeng et al., Applied Physics Letters 96, 082905, 2010).", "limits": "There is no silicon channel, gate metal or fixed charge, and the layer was put at the interface by hand. The potentials have no explicit long-range electrostatics. PET-MAD's energies favour large dipoles more than r²SCAN's do, so it probably exaggerates differences between layers. The slab's free faces can set its gap. The melt's height is fixed by an assumed volume for each oxide, which the added thickness mostly repeats.", "note": "This is one small glass. Its step scatters from glass to glass by 0.6 to 1.2 V, depending on the layer, so only the mean of many is a prediction. A state's shares are as our DFT code divides it among the atoms, and another division would give other shares.", "caution": "Some of these results are doubtful; see the notes after them.", "zero_of_the_shifts": "The blank only adds HfO₂ to HfO₂, which should shift nothing, yet its vacuum step lies 0.26 ± 0.05 V from that of the stack with no layer, for an unknown cause. So the zero of these shifts is unsure by about that much, and those from the blank were mostly more negative than the measured ones. This layer's mean shift is negative from the blank and positive from the stack with no layer, so the calculation doesn't show which way it moves a threshold.", "threshold_shift_of_all_cells_V": {"mean": -0.127, "standard_error": 0.06, "cells": 128, "mean_from_the_stack_with_no_layer": 0.138}, "r2SCAN": {"vacuum_step_hafnia_less_silica_eV": -2.013, "slab_gap_eV": 2.807, "highest_filled_state_shares": {"O": 0.94, "Si": 0.06, "Hf": 0.0, "Ti": 0.0, "Tb": 0.0}, "lowest_empty_state_shares": {"O": 0.19, "Si": 0.01, "Hf": 0.02, "Ti": 0.77, "Tb": 0.0}, "threshold_shift_V": 0.596, "largest_force_left_eV_per_angstrom": 0.091, "dopants": {"Tb": {"effective_coordination_number": 4.52, "oxygen_bond_angstrom": 2.248, "share_of_its_oxygens_on_Si": 0.78, "share_of_its_oxygens_on_Hf": 0.22}, "Ti": {"effective_coordination_number": 4.36, "oxygen_bond_angstrom": 1.87, "share_of_its_oxygens_on_Si": 0.43, "share_of_its_oxygens_on_Hf": 0.43}}, "Si_O_Si_bridges": 38, "oxygens_on_one_Si": 21, "O_O_bonds": 0}, "structure_from_the_learned_potentials": {"cell_angstrom": [10.5, 10.5, 29.0], "elements": "O O O O O O Si O O O O O Si Si O O Si O O Si O O Si Si O O O Si O Si Si O O O O O Si O O O Si O O Si Si Si O Si Si Si Si Si O O Si Si O O O O O Si O O Si O O O O O O O Hf O Hf Hf O Hf Hf Hf O Hf O O O O O O O Hf Hf O Hf Hf O O O O Hf O O O Hf O O O O Hf O O O O O Hf O O O Hf Hf Hf O Hf O O O Hf Hf O O O O O O O O O O Hf Hf O O O Hf O Ti Ti O O O O O Ti O O Ti O O O Ti O Tb O O Tb Ti O O", "tags": "11011101000011110100001111110101011001101010001011111001111110011000000121112121222212212121211121221121211211122111211112222122112212222121112211111111111111111111111", "positions_angstrom": [[7.541, 2.357, 9.115], [9.209, 4.927, 16.529], [5.738, 10.232, 6.283], [2.445, 6.726, 15.12], [0.248, 4.918, 14.015], [4.976, 2.035, 9.884], [6.43, 6.566, 7.512], [2.757, 4.43, 12.468], [1.25, 0.537, 7.396], [0.655, 1.933, 5.276], [3.642, 8.702, 6.722], [6.142, 5.999, 9.033], [5.866, 4.342, 14.822], [5.144, 6.843, 10.002], [10.033, 1.391, 9.101], [6.735, 8.037, 13.312], [0.728, 7.141, 7.913], [2.264, 1.922, 9.421], [9.621, 7.134, 5.366], [8.644, 1.46, 8.251], [10.139, 5.967, 7.67], [3.02, 0.403, 5.604], [4.039, 6.517, 14.926], [8.711, 0.767, 18.648], [10.158, 9.603, 14.365], [4.392, 9.165, 12.75], [0.208, 5.779, 11.376], [9.968, 4.984, 12.567], [0.461, 9.756, 5.171], [5.944, 8.956, 12.211], [0.999, 1.764, 8.433], [4.516, 5.693, 10.939], [2.16, 6.698, 7.26], [0.924, 7.434, 9.509], [6.55, 10.441, 12.174], [4.944, 6.432, 6.797], [1.363, 0.512, 5.78], [5.502, 3.339, 7.509], [0.156, 8.46, 11.894], [7.773, 0.113, 8.025], [3.668, 1.089, 9.545], [8.379, 9.39, 5.854], [5.831, 0.161, 15.262], [7.14, 9.61, 6.911], [4.124, 10.233, 6.661], [3.674, 7.267, 7.432], [3.899, 1.306, 12.881], [10.28, 2.947, 6.261], [0.902, 7.217, 11.112], [0.312, 9.771, 12.883], [3.449, 5.851, 12.127], [5.994, 2.65, 8.765], [9.746, 3.429, 12.1], [0.056, 8.493, 7.317], [9.87, 8.713, 5.864], [3.375, 10.337, 12.326], [10.148, 0.635, 12.241], [8.932, 2.056, 14.136], [8.648, 5.902, 12.814], [2.4, 7.029, 11.727], [1.186, 2.302, 13.447], [9.252, 5.818, 6.314], [8.962, 2.128, 6.799], [5.829, 8.066, 10.828], [10.1, 2.092, 12.997], [9.746, 4.379, 5.67], [3.961, 7.389, 9.027], [6.796, 8.162, 7.575], [7.65, 5.815, 6.719], [4.055, 0.388, 8.154], [0.745, 3.134, 7.576], [3.403, 0.0, 10.705], [5.154, 6.61, 22.299], [8.384, 4.362, 20.006], [5.159, 0.353, 18.486], [8.487, 5.758, 18.315], [5.153, 2.726, 23.772], [6.763, 8.266, 19.591], [3.403, 4.022, 23.402], [1.703, 0.329, 18.32], [1.654, 2.727, 23.775], [6.905, 9.273, 23.4], [10.404, 0.243, 22.014], [6.904, 2.772, 21.818], [10.264, 0.131, 18.999], [5.156, 7.978, 23.77], [5.153, 10.418, 23.824], [1.533, 9.024, 19.505], [3.402, 2.771, 21.817], [1.799, 5.51, 18.513], [3.404, 9.272, 23.4], [8.541, 7.119, 20.098], [6.901, 4.022, 23.402], [10.13, 3.364, 19.8], [5.114, 6.835, 20.103], [1.645, 3.838, 19.774], [3.404, 0.244, 22.01], [6.196, 9.319, 17.678], [8.652, 6.608, 22.3], [10.407, 8.023, 21.814], [8.867, 0.184, 16.942], [8.156, 9.77, 19.51], [10.404, 9.27, 23.401], [1.976, 1.348, 20.094], [3.405, 5.495, 22.013], [4.7, 5.215, 15.72], [5.169, 1.604, 20.145], [1.653, 6.608, 22.298], [3.622, 1.698, 18.023], [6.571, 3.058, 15.528], [3.497, 4.255, 18.09], [8.654, 7.977, 23.771], [8.653, 10.419, 23.829], [6.889, 2.997, 19.694], [4.551, 7.915, 15.645], [5.161, 4.146, 19.964], [10.405, 2.77, 21.82], [9.988, 8.66, 19.602], [2.464, 8.119, 16.624], [3.44, 2.89, 19.755], [1.014, 9.473, 16.695], [5.155, 1.359, 22.3], [3.405, 8.022, 21.815], [1.653, 5.168, 23.825], [5.153, 5.168, 23.827], [5.187, 5.501, 18.456], [1.654, 1.358, 22.302], [8.655, 2.728, 23.775], [9.735, 7.134, 15.092], [6.856, 4.338, 18.041], [8.65, 5.168, 23.828], [6.902, 5.494, 22.012], [3.495, 6.914, 18.063], [6.907, 8.023, 21.814], [1.653, 7.977, 23.769], [6.906, 0.246, 22.012], [1.655, 10.418, 23.828], [3.363, 8.187, 19.74], [10.403, 4.022, 23.404], [5.068, 9.447, 19.954], [10.343, 5.234, 18.926], [8.601, 1.691, 20.224], [8.656, 1.36, 22.303], [10.401, 5.495, 22.014], [6.127, 9.055, 15.857], [7.965, 6.931, 14.142], [3.426, 9.596, 17.924], [1.291, 1.726, 16.936], [4.36, 6.36, 13.378], [1.38, 4.394, 16.671], [9.429, 2.383, 18.17], [2.527, 2.988, 16.746], [9.408, 7.968, 17.824], [1.935, 10.004, 12.96], [2.908, 2.859, 13.393], [6.94, 5.589, 14.768], [7.031, 1.395, 18.309], [1.049, 6.843, 17.167], [0.212, 5.712, 15.666], [7.804, 8.467, 15.575], [8.599, 2.717, 16.177], [1.972, 6.639, 20.188], [6.73, 6.849, 18.121], [6.208, 1.544, 13.606], [9.595, 9.156, 16.127], [3.274, 2.861, 15.145], [5.275, 3.632, 13.49]]}, "structure_after_r2SCAN": {"cell_angstrom": [10.5, 10.5, 29.0], "elements": "O O O O O O Si O O O O O Si Si O O Si O O Si O O Si Si O O O Si O Si Si O O O O O Si O O O Si O O Si Si Si O Si Si Si Si Si O O Si Si O O O O O Si O O Si O O O O O O O Hf O Hf Hf O Hf Hf Hf O Hf O O O O O O O Hf Hf O Hf Hf O O O O Hf O O O Hf O O O O Hf O O O O O Hf O O O Hf Hf Hf O Hf O O O Hf Hf O O O O O O O O O O Hf Hf O O O Hf O Ti Ti O O O O O Ti O O Ti O O O Ti O Tb O O Tb Ti O O", "tags": "11011101000011110100001111110101011001101010001011111001111110011000000121112121222212212121211121221121211211122111211112222122112212222121112211111111111111111111111", "positions_angstrom": [[7.526, 2.339, 9.123], [9.015, 4.618, 16.433], [5.738, 10.232, 6.283], [2.312, 6.34, 15.059], [0.11, 4.644, 13.913], [4.968, 1.918, 9.968], [6.43, 6.566, 7.512], [2.689, 4.205, 12.348], [1.25, 0.537, 7.396], [0.655, 1.933, 5.276], [3.642, 8.702, 6.722], [6.142, 5.999, 9.033], [5.768, 4.092, 14.772], [5.094, 6.754, 9.988], [10.032, 1.395, 9.099], [6.596, 7.818, 13.324], [0.728, 7.141, 7.913], [2.255, 1.886, 9.441], [9.621, 7.134, 5.366], [8.644, 1.46, 8.251], [10.139, 5.967, 7.67], [3.02, 0.403, 5.604], [3.912, 6.217, 14.872], [8.491, 0.393, 18.559], [10.002, 9.366, 14.285], [4.31, 8.991, 12.71], [0.122, 5.574, 11.29], [9.864, 4.745, 12.45], [0.461, 9.756, 5.171], [5.875, 8.78, 12.212], [0.999, 1.764, 8.433], [4.442, 5.566, 10.861], [2.16, 6.698, 7.26], [0.905, 7.362, 9.514], [6.53, 10.233, 12.164], [4.944, 6.432, 6.797], [1.363, 0.512, 5.78], [5.394, 3.298, 7.629], [0.044, 8.217, 11.884], [7.773, 0.113, 8.025], [3.638, 1.019, 9.564], [8.379, 9.39, 5.854], [5.692, -0.127, 15.221], [7.14, 9.61, 6.911], [4.124, 10.233, 6.661], [3.674, 7.267, 7.432], [3.801, 1.09, 12.866], [10.28, 2.947, 6.261], [0.824, 7.019, 11.087], [0.208, 9.544, 12.828], [3.373, 5.64, 12.056], [5.956, 2.578, 8.838], [9.677, 3.191, 11.965], [0.056, 8.493, 7.317], [9.87, 8.713, 5.864], [3.268, 10.138, 12.275], [10.086, 0.402, 12.144], [8.862, 1.814, 14.011], [8.518, 5.628, 12.705], [2.306, 6.819, 11.73], [1.104, 2.082, 13.361], [9.252, 5.818, 6.314], [8.962, 2.128, 6.799], [5.8, 7.93, 10.832], [10.028, 1.865, 12.878], [9.746, 4.379, 5.67], [3.961, 7.389, 9.027], [6.796, 8.162, 7.575], [7.65, 5.815, 6.719], [4.055, 0.388, 8.154], [0.745, 3.134, 7.576], [3.318, -0.128, 10.664], [4.915, 6.211, 22.206], [8.162, 3.973, 19.942], [4.933, -0.028, 18.397], [8.262, 5.365, 18.242], [4.914, 2.327, 23.679], [6.539, 7.883, 19.502], [3.164, 3.623, 23.309], [1.473, -0.036, 18.217], [1.415, 2.328, 23.681], [6.666, 8.874, 23.307], [10.165, -0.156, 21.921], [6.665, 2.373, 21.725], [10.044, -0.25, 18.906], [4.917, 7.579, 23.677], [4.914, 10.02, 23.731], [1.31, 8.642, 19.4], [3.163, 2.372, 21.724], [1.566, 5.141, 18.424], [3.165, 8.874, 23.307], [8.312, 6.736, 19.998], [6.662, 3.623, 23.309], [9.915, 2.986, 19.732], [4.885, 6.446, 20.011], [1.426, 3.464, 19.686], [3.165, -0.155, 21.917], [5.977, 8.945, 17.59], [8.413, 6.21, 22.207], [10.168, 7.624, 21.72], [8.668, -0.148, 16.846], [7.929, 9.388, 19.412], [10.165, 8.871, 23.308], [1.74, 0.964, 20.0], [3.166, 5.096, 21.92], [4.619, 4.954, 15.705], [4.934, 1.216, 20.057], [1.414, 6.209, 22.205], [3.396, 1.33, 17.929], [6.487, 2.799, 15.447], [3.26, 3.888, 17.993], [8.415, 7.578, 23.678], [8.414, 10.02, 23.736], [6.664, 2.616, 19.606], [4.362, 7.635, 15.581], [4.929, 3.755, 19.858], [10.166, 2.371, 21.727], [9.766, 8.282, 19.505], [2.282, 7.761, 16.541], [3.21, 2.509, 19.658], [0.824, 9.104, 16.607], [4.916, 0.96, 22.206], [3.166, 7.623, 21.722], [1.414, 4.769, 23.732], [4.914, 4.769, 23.734], [4.966, 5.124, 18.357], [1.415, 0.96, 22.208], [8.416, 2.329, 23.682], [9.599, 6.852, 14.985], [6.646, 3.964, 17.972], [8.411, 4.769, 23.735], [6.663, 5.096, 21.919], [3.268, 6.548, 17.985], [6.668, 7.624, 21.721], [1.414, 7.578, 23.676], [6.667, -0.152, 21.919], [1.416, 10.019, 23.734], [3.137, 7.814, 19.656], [10.164, 3.623, 23.311], [4.846, 9.064, 19.869], [10.119, 4.851, 18.84], [8.379, 1.3, 20.137], [8.417, 0.961, 22.21], [10.162, 5.096, 21.921], [5.978, 8.743, 15.764], [7.862, 6.664, 14.049], [3.204, 9.233, 17.855], [1.088, 1.346, 16.801], [4.277, 6.098, 13.334], [1.14, 4.017, 16.573], [9.242, 2.015, 18.109], [2.31, 2.63, 16.64], [9.227, 7.623, 17.731], [1.836, 9.769, 12.912], [2.817, 2.655, 13.319], [6.837, 5.332, 14.696], [6.814, 1.011, 18.238], [0.854, 6.48, 17.061], [0.031, 5.392, 15.587], [7.666, 8.146, 15.534], [8.524, 2.388, 16.07], [1.739, 6.254, 20.1], [6.512, 6.474, 18.037], [6.068, 1.311, 13.572], [9.429, 8.838, 16.031], [3.167, 2.629, 15.085], [5.139, 3.41, 13.448]]}, "notes_on_the_results": {"known_limit": "Where our DFT code holds a lanthanide's 4f shell in the core, it uses pslibrary's PAW files with an added f projector. That projector was set by agreement with VASP, so a repeat in VASP isn't wholly independent. "}, "run_times": ["melt and quench of 2 cells with the learned potential PET-MAD, 64 runs (167 atoms): 2,082 to 5,155 s each on 4 vCPUs (AMD EPYC, Intel Xeon).", "r²SCAN relaxation in our DFT code, 128 runs (167 atoms): 120 to 1,335 s each on 16 vCPUs (AMD EPYC, Intel Xeon).", "HSE06 single point in our DFT code, 4 runs (167 atoms): 457 to 1,070 s each on 16 vCPUs (AMD EPYC, Intel Xeon)."]}